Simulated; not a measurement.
{"formula": "BaZnP2O7", "space_group": "P-1", "property": "point defect", "of": {"defect": "F on O's site", "site": ["O", "2i", 0.2951, 0.6521, 0.426]}, "method": {"name": "r²SCAN supercell at one k-point, searched from several starting structures in PBEsol, corrected for its size, and set against HSE06's band edges", "program": "VASP 6.6.1, with our DFT code for the band edges and the permittivity, and pydefect 0.10.1 for the correction"}, "notes": ["The remaining notes are on the crystal's structure and ground state.", "The gap in r²SCAN is typically 20 to 30% too narrow, by our tests."], "caution": "Some of these results are doubtful; see the notes after them.", "structure": {"cell": {"a": 5.311, "b": 7.357, "c": 7.595, "alpha": 102.57, "beta": 92.5, "gamma": 94.11}, "sites": [["Ba", "2i", 0.2018, 0.2765, 0.4317], ["Zn", "2i", 0.2007, 0.1119, 0.8946], ["P", "2i", 0.2972, 0.7689, 0.2855], ["P", "2i", 0.2949, 0.6887, 0.8998], ["O", "2i", 0.0677, 0.8857, 0.2974], ["O", "2i", 0.1112, 0.8447, 0.9061], ["O", "2i", 0.2153, 0.5218, 0.7534], ["O", "2i", 0.2702, 0.6275, 0.0901], ["O", "2i", 0.2951, 0.6521, 0.426], ["O", "2i", 0.4315, 0.2311, 0.1031], ["O", "2i", 0.4559, 0.1087, 0.7033]], "relaxed_in": "r²SCAN", "starting_structure": "a measured one from the Crystallography Open Database"}, "values": {"host_band_gap_eV": 6.51, "stable_charges": [1, -1], "transition_levels": [{"charges": "+1/-1", "above_valence_band_eV": 4.43, "below_conduction_band_eV": 2.07}], "formation_energy_with_fermi_level_at_valence_band_top_eV": {"+1": -2.67, "0": 2.56, "-1": 6.2}, "formation_energy_with_fermi_level_in_mid_gap_eV": 0.58, "growth_for_these_energies": {"favours_the_defect": "most", "chemical_potentials_from_elements_at_0_K_eV": {"F": -3.48, "O": -3.17}, "in_equilibrium_with": ["solid Zn₂P₂O₇ from the Materials Project", "solid ZnP₂ from the Materials Project", "solid Ba(PF₆)F (structure by analogy)", "solid Ba₂Zn₃F₁₀ from the Materials Project"]}}, "ground_state": {"method": "r²SCAN", "program": "our DFT code", "energy_above_hull_meV_per_atom": 0, "magnetic_order": "none"}, "notes_on_the_results": {"notes": ["Charges from +1 to −1 were calculated, in a supercell of 88 atoms whose images lie 10.3 Å apart. There, at one mean-value k-point, away from Γ, VASP relaxed 13 defect structures with PBEsol, and then, with r²SCAN, the best at each charge that the defect held. A relaxation stops, often at its first step in the second functional, once it is predicted to gain under 4 meV more in the first or 8 meV in the second, and that gain is counted. One that runs out of steps may have up to 50 meV left. The size correction (after Kumagai and Oba) uses a static permittivity of 7.0 to 10.5 by axis. Of three sites it is on the one that is lowest at a charge of +1, by 0.17 and 1.19 eV in PBEsol. Its other charges were started only there, and on another site its levels may differ. Of the seven sites that O has, only three were calculated.", "Aligned by the mean electrostatic potential, HSE06's valence-band top lies 0.87 eV below r²SCAN's, and its conduction-band bottom 0.40 eV above r²SCAN's, whose gap is 5.24 eV with the supercell's settings. Unless it is said below, a deep level stays put while those edges move, so its depth changes by that edge's shift.", "The level (+1/−1) takes more than one electron at once (negative U), and there the charge 0 lies 0.80 eV higher.", "At a charge of +1, it has 1 P at 1.58 Å, where O had 1 P at 1.51 Å. At a charge of −1, it has 3 O at 2.54 to 2.97 Å, 3 Ba at 2.55 to 2.77 Å and 2 P at 2.70 to 2.78 Å, where O had 1 P at 1.51 Å and 1 Ba at 2.81 Å, and lies 1.2 Å off the site, and 2 O atoms have moved 0.8 Å away from the defect's site.", "F₂ and O₂ are taken as no richer than at 1000 K and 1 bar, and all else is at 0 K. With the Fermi level less than 2.67 eV above the valence-band top, or less than 0.31 eV below the conduction-band bottom, its energy is below zero, so it would form until it had pushed the Fermi level back.", "Only the nearest neighbours are listed, so longer bonds may be left out. HSE06 often makes so wide a gap too narrow, by a few tenths of an eV or, in the widest, by over 2 eV, so levels may lie further from one edge or both than is given, and one just inside the true gap may be missed. The edges' error also passes into the formation energies of charged states, and of those with a shallow or localised carrier."], "on_the_method": {"known_error": "Twenty donors' levels were 0.15 eV from measured ones on average, but the seven deeper than 0.1 eV were 0.4 off and the worst 1.4; formation energies were 0.5 eV off for Schottky and Frenkel pairs, nearly all in halides, and a like calculation of neutral oxygen vacancies was 0.8 eV off."}}, "run_times": {"this_property": ["Our DFT code, r²SCAN single point (22 atoms, 36 k-points): 15 s on 4 vCPUs (AMD EPYC).", "Our DFT code, HSE06 single point with band energies (22 atoms, 24 k-points, bands at 1 k-point): 89 s on 16 vCPUs (AMD EPYC).", "Our DFT code, r²SCAN single point with band energies (22 atoms, 72 k-points, bands at 4 k-points): 10 s on 16 vCPUs (AMD EPYC).", "Our DFT code, r²SCAN DFPT Γ-point phonons, permittivity and Born charges with their ground state (22 atoms, 36 k-points, further k-points of its own for the field's response): 50 s on 16 vCPUs (AMD EPYC).", "pydefect, finite-size charge corrections, 12 runs: 2 to 3 s each on 4 vCPUs (Intel Xeon), summing to 25 s.", "Its runs, timed or not, include those on the perfect crystal, and any on an element, but not those behind its hull of competing phases."]}}